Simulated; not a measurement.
{"formula": "CaMgAuAl", "space_group": "Amm2", "property": "electric field gradients and quadrupole couplings", "method": {"name": "r²SCAN", "program": "dft", "known_error": "These runs use's own PAW data, which differ from the ground state's."}, "notes": ["The gradients are for atoms at rest. Vzz is the tensor's principal value of largest size. A coupling is the size of eQVzz/h, for the isotope's tabulated quadrupole moment Q (Stone, IAEA, INDC(NDS)-0833, 2021). A site's number counts its element's sites in the structure's order.", "Spin–orbit coupling is left out, which can move the gradients at and beside Au. In our tests it moved some heavy elements' by next to nothing, and Bi's in Bi₂Se₃ by over half."], "caution": "Some of these results are doubtful; see the notes after them.", "values": {"sites": {"Ca1": {"Vzz_1e21_V_per_m2": 2.29, "asymmetry": 0.61, "isotope": "43Ca", "quadrupole_coupling_size_MHz": 2.26, "highest_NQR_line_MHz": 0.466}, "Ca2": {"Vzz_1e21_V_per_m2": 3.3, "asymmetry": 0.8, "isotope": "43Ca", "quadrupole_coupling_size_MHz": 3.25, "highest_NQR_line_MHz": 0.649}, "Mg": {"Vzz_1e21_V_per_m2": -1.15, "asymmetry": 0.89, "isotope": "25Mg", "quadrupole_coupling_size_MHz": 5.55, "highest_NQR_line_MHz": 1.5}, "Au1": {"Vzz_1e21_V_per_m2": -14.0, "asymmetry": 0.88, "Vzz_axis": "along a", "isotope": "197Au", "quadrupole_coupling_size_MHz": 185, "highest_NQR_line_MHz": 104}, "Au2": {"Vzz_1e21_V_per_m2": -23.1, "asymmetry": 0.93, "Vzz_axis": "along b", "isotope": "197Au", "quadrupole_coupling_size_MHz": 306, "highest_NQR_line_MHz": 174}, "Al": {"Vzz_1e21_V_per_m2": 1.32, "asymmetry": 0.63, "isotope": "27Al", "quadrupole_coupling_size_MHz": 4.68, "highest_NQR_line_MHz": 1.32}}}, "structure": {"cell": {"a": 7.6, "b": 4.384, "c": 10.504}, "sites": [["Ca", "2a", 0, 0, 0], ["Ca", "2b", 0.5, 0, 0.1255], ["Mg", "4c", 0.1993, 0, 0.7139], ["Au", "2a", 0, 0, 0.2903], ["Au", "2b", 0.5, 0, 0.8504], ["Al", "4c", 0.3114, 0, 0.4088]], "relaxed_in": "r²SCAN", "starting_structure": "a calculated one from the Open Quantum Materials Database"}, "ground_state": {"method": "r²SCAN", "program": "dft", "energy_above_hull_meV_per_atom": 15, "magnetic_order": "none"}, "notes_on_the_results": {"notes": ["By Löwdin's projections in the DFT code, Au1's d orbitals hold 9.69 electrons, and dxy + dx²−y² − (dxz + dyz)/2 − dz² is +0.04, with z along the axis of Vzz; Au2's d orbitals hold 9.61 electrons, and dxy + dx²−y² − (dxz + dyz)/2 − dz² is +0.07, with z along the axis of Vzz. These counts move charge from anions to cations, so they compare only between sites with like neighbours, and to about 0.03 electron. A positive imbalance makes Vzz more positive, but uneven p orbitals, which aren't counted, often outweigh it.", "The gradient at Au1 and Au2 is less sure than the known error says. Those of linear gold(I) were 11 to 38% too small, and those of square-planar gold(III) up to 1.9 mm/s off, most of all where the measured one is near zero.", "At Ca1, Ca2, Mg and Al, a coarser mesh of k-points may change the gradient by up to a quarter, or by 0.04 × 10²¹ V/m² where it is small.", "Where the asymmetry is near 1, Vzz's sign and axis say little."]}, "run_times": {"this_property": ["r²SCAN single point with electric field gradients (8 atoms, 2,240 k-points): 4.2 min on 4 vCPUs (Intel Xeon).", "r²SCAN single point with electric field gradients on a coarser k-mesh as a check (8 atoms, 1,080 k-points): 43 s on 4 vCPUs (Intel Xeon).", "r²SCAN single point (8 atoms, 540 k-points): 38 s on 4 vCPUs (Intel Xeon).", "Together these used 22 vCPU-minutes."]}}